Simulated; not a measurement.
{"formula": "Ca2Al2SiO7", "space_group": "P-42_1m", "property": "piezoelectric response", "method": {"name": "r²SCAN, from the Berry phases and stresses of strained cells, the Born charges and the vibrations at Γ, at 0 K", "program": "dft", "known_error": "In our tests of r²SCAN on three crystals like wurtzite, d₃₃ was 2 to 20% from the measured one, and a soft crystal's coefficients, or those whose electrons' and atoms' parts largely cancel, can be much further off."}, "notes": ["The coefficients are the independent ones of one domain, in Voigt's notation, with x along a and y in the plane of a and b. e is for a held strain, and d for a free crystal. Both change sign in the inverted crystal.", "The remaining notes are on the crystal's structure and ground state.", "A real form can lie above another if it is made at high pressure or temperature. DFT can also misrank two forms, as r²SCAN puts rutile above anatase, and hcp Co above bcc.", "The gap in r²SCAN is typically 20 to 30% too narrow, by our tests."], "values": {"largest_longitudinal_e_C_per_m2": 0.3, "largest_longitudinal_d_pC_per_N": 3.4, "largest_shear_d_pC_per_N": 8.6, "size_of_hydrostatic_d_pC_per_N": 0.0, "largest_longitudinal_g_mV_m_per_N": 43.5, "largest_thickness_coupling_k2_percent": 0.6, "largest_shear_thickness_coupling_k2_percent": 3.6, "largest_clamped_film_e31f_C_per_m2": 0.44, "largest_harvesting_figure_GPa": 2.4, "e_C_per_m2": {"e14": 0.37, "e36": 0.05}, "d_pC_per_N": {"d14": 8.6, "d36": 0.6}, "elastic_constants_GPa": {"C11": 221, "C12": 92.7, "C13": 59.1, "C33": 172, "C44": 43.0, "C66": 83.7}}, "structure": {"cell": {"a": 7.605, "c": 5.121}, "sites": [["Ca", "4e", 0.1555, 0.6555, 0.4847], ["Al", "4e", 0.3556, 0.8556, 0.0262], ["Si", "2a", 0, 0, 0], ["O", "2c", 0, 0.5, 0.822], ["O", "4e", 0.3549, 0.8549, 0.6915], ["O", "8f", 0.0932, 0.151, 0.8213]], "relaxed_in": "r²SCAN", "starting_structure": "a calculated one from the Alexandria database"}, "ground_state": {"method": "r²SCAN", "program": "dft", "energy_above_hull_meV_per_atom": 23, "magnetic_order": "none"}, "notes_on_the_results": {"notes": ["The longitudinal e is largest in size along (x, y, z) = (0.58, 0.58, 0.58), at +0.30 C/m². Of that, +0.04 comes from the electrons with the atoms held, and +0.26 from the atoms' shifts, which follow the vibration at 147 cm⁻¹ (57% Ca and 28% O, by kinetic energy).", "A plate's most nearly longitudinal thickness vibration has a coupling k² of up to 0.6%, with the plate's normal along (x, y, z) = (0.51, 0.51, 0.69). Along it, the static permittivity with the cell held is 8.3, and the stiffness against stretching is 177 GPa. A shear thickness vibration's k² is up to 3.6%, with the normal along the lattice's [110]. Its motion is along (x, y, z) = (0.00, 0.00, 1.00), with an e of 0.37 C/m² in size and a stiffness at zero field of 43.0 GPa. The static permittivity along that normal is 9.9.", "In a film that its substrate holds in the plane, the transverse coefficient e₃₁,f, which is the charge on its faces for a stretch in the plane, is up to 0.44 C/m² in size, with the film's normal along (x, y, z) = (0.41, 0.77, 0.48). With that normal, e₃₁,f is −0.44 C/m² for a stretch along (x, y, z) = (−0.60, −0.17, 0.78), against −0.01 for one across that. Of the −0.44, −0.05 comes from the electrons with the atoms held, and −0.39 from the atoms' shifts, to which the vibration at 147 cm⁻¹ (57% Ca and 28% O, by kinetic energy) gives −0.40. The harvesting figure e₃₁,f²/ε is up to 2.4 GPa, with the normal along (x, y, z) = (0.43, 0.73, 0.53), where e₃₁,f is 0.43 C/m² in size and the film's relative permittivity is 9.0.", "In size, the largest longitudinal d is 3.4 pC/N, along (x, y, z) = (0.58, 0.58, 0.58). The largest voltage coefficient g of a plate with electrodes on its faces, which is d over the free crystal's permittivity, both along its normal, is 43.5 mV m/N, along (x, y, z) = (0.55, 0.55, 0.63). The largest shear coefficient of any cut is 8.6 pC/N in size, with the field along a, and the shear in the plane normal to the field. The crystal isn't polar, so an equal pressure on all sides gives no polarisation.", "The remaining notes are on the crystal's structure and ground state.", "The crystal lies 23 meV per atom above another structure of this formula, one from the Materials Project in space group P2_1."]}, "run_times": {"this_property": ["r²SCAN DFPT Γ-point phonons, permittivity and Born charges with their ground state (24 atoms, 45 k-points, further k-points of its own for the field's response): 85 s on 16 vCPUs (Intel Xeon).", "r²SCAN single point with Berry-phase polarisation, 3 runs (24 atoms, 80 k-points): 28 to 33 s each on 4 vCPUs (Intel Xeon), summing to 93 s.", "r²SCAN single point with Berry-phase polarisation, 2 runs (24 atoms, 80 k-points): 11 s each on 16 vCPUs (Intel Xeon).", "Together these used 35 vCPU-minutes."]}}